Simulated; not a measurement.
{"title": "InCH₃(g) → InCH₃*, on AlSb(110)", "sort": "adsorption of a growth species", "process": "epitaxy on AlSb from the vapour, or its doping, pretreatment or contamination", "equation": "InCH₃(g) → InCH₃*", "surface": "AlSb(110): unreconstructed, and the face of cleavage rather than the usual one of growth. It is clean. In the equation, * marks a group on the surface.", "molecules": ["monomethylindium"], "series": [{"series": "adsorption of a growth species, as the crystal changes (reaction: InCH₃(g) → InCH₃*; face: (110); cover: none)", "what_changes": "the crystal", "here": "AlSb"}, {"series": "adsorption of a growth species, as the reaction changes (crystal: AlSb; face: (110); cover: none)", "what_changes": "the reaction", "here": "InCH₃(g) → InCH₃*"}], "method": {"slab": "The slab has 5 atomic layers, and was built at the bulk's r²SCAN+rVV10 lattice constants. Its lowest layer is held, as is the underside's ending of H. The top's reconstruction and cover were chosen, and weren't tested against others. For this record DFT relaxed all but the 24 held atoms of the slab's 72 (Al₃₀Sb₃₀H₁₂), in a periodic cell of 13.06 by 12.32 Å at 90° (1.61 nm²) that is 27.5 Å high.", "dft": "Plane-wave PAW DFT in our DFT code, with a cutoff of 510 eV (around which the plane waves fade out), a 2×2 mesh of k-points shifted from Γ by 0.5 and 0.5 of a step, Gaussian smearing of 0.02 eV and a dipole correction. Each gas is one molecule in a box, at the same cutoff. Structures were converged on r²SCAN+rVV10's own forces, to 0.03 eV/Å unless a doubt says otherwise, by our optimiser, in which a learned potential only chooses the next point. Each energy is then a single point with a search for lower electronic states, magnetic ones included. The values in HSE06-D3(BJ), rev-vdW-DF2, RPBE and ωB97M-V are such single points on r²SCAN+rVV10's structures, and not those methods' own minima or saddles. RPBE has no dispersion term, so can put a state that dispersion binds, as it does a large adsorbed molecule, far too high.", "search": "Where a state's sites or forms were searched, that was done with the potential PET-MAD (PET-MAD-S 1.6, learned from r²SCAN without spin), with D3(BJ) added. DFT relaxed the lowest few, and its lowest is given, passing over any that were seen to have split or swapped atoms. A lower form may exist."}, "known_errors": ["This sort of step hasn't been checked against measurements. Where 17 of our saddles' energies from the gas were set against experiments, mostly for small molecules on silicon and metals, r²SCAN+rVV10 was off by 0.38 eV on average (70% of their mean size), and too low in 16. On the same structures the error was 0.30 eV (55%) in rev-vdW-DF2, 0.28 eV (51%) in RPBE.", "On our structures, mostly of non-metals, VASP's single points repeated 133 of r²SCAN+rVV10's barriers to 0.008 eV on average (1% of their mean size), and 159 reaction energies to 0.012 eV (1%). A finer k-mesh moved such values by under 0.01 eV on average (under 1%), and by 0.17 eV at most.", "Energies are electronic ones, extrapolated to no smearing, with no zero-point, thermal or entropy terms and no spin–orbit coupling. They hold for this slab and coverage, and the slab's size wasn't varied for this case."], "values": [{"quantity": "adsorption energy", "definition": "The energy with the molecule in the lowest place that was found, less that of the surface and the molecule apart, so it's negative where it binds. No path from the gas was calculated.", "eV": {"r²SCAN+rVV10": -1.9, "HSE06-D3(BJ)": -1.98, "rev-vdW-DF2": -1.59, "RPBE": -1.12, "ωB97M-V": -1.7}, "agreement": "The slab's 4 methods with dispersion agree on the sign, and span 0.39 eV, or 21% of r²SCAN+rVV10's value. RPBE, without dispersion, has the same sign as r²SCAN+rVV10."}], "states": {"about": "All of these are r²SCAN+rVV10's, unless a key names another method. An atom's number is its place in the cell, and a bonded neighbour is any atom within about 1.3 times the sum of the covalent radii, which at a saddle can be a mere contact. A slab's gap and edges are those of the whole thin slab at its k-points, surface states and underside included, so they aren't the material's own. Those points omit Γ, so they can overstate even the slab's gap, and serve only to compare states. Where a molecule has no bound empty level, its LUMO is a state of its box. The dipole is the whole cell's, and is positive where its positive end is on top.", "each": [{"state": "the surface", "formula": "Al₃₀Sb₃₀H₁₂", "forms_relaxed_by_dft": 1, "gap_eV": {"r²SCAN+rVV10": 1.43, "HSE06-D3(BJ)": 1.76}, "band_edges_from_the_vacuum_eV": {"r²SCAN+rVV10": {"highest_filled": -5.35, "lowest_empty": -3.91}, "HSE06-D3(BJ)": {"highest_filled": -5.51, "lowest_empty": -3.75}}, "dipole_e_Å": 0.15}, {"state": "InCH₃ in the gas", "formula": "InCH₃", "bonded_neighbours_Å": {"In1": "C2 2.23", "C2": "H4 1.09, H5 1.09, H3 1.09, In1 2.23"}, "bader_charges_e": {"In1": 0.51, "C2": -0.44}, "homo_lumo_gap_eV": {"r²SCAN+rVV10": 2.76, "HSE06-D3(BJ)": 3.22}}, {"state": "InCH₃ on the surface", "formula": "Al₃₀InSb₃₀CH₁₅", "forms_relaxed_by_dft": 3, "bonded_neighbours_Å": {"In73": "C74 2.17, Al8 2.73, Sb11 3.33, Sb10 3.33", "C74": "H77 1.09, H76 1.09, H75 1.09, In73 2.17"}, "bader_charges_e": {"In73": 0.35, "C74": -0.37}, "gap_eV": {"r²SCAN+rVV10": 1.44, "HSE06-D3(BJ)": 1.77}, "band_edges_from_the_vacuum_eV": {"r²SCAN+rVV10": {"highest_filled": -5.11, "lowest_empty": -3.67}, "HSE06-D3(BJ)": {"highest_filled": -5.28, "lowest_empty": -3.51}}, "dipole_e_Å": 0.34, "positions_Å": "Al8 4.35 6.12 16.01; Sb10 2.24 10.44 16.28; Sb11 6.47 10.44 16.28; In73 4.36 8.28 17.68; C74 4.36 9.34 19.58; H75 3.49 9.03 20.16; H76 5.27 9.08 20.13; H77 4.33 10.41 19.42"}]}, "run_times": ["relaxations with the learned potential PET-MAD and D3(BJ) (77 atoms): 132 s on 8 vCPUs (AMD EPYC).", "r²SCAN+rVV10 relaxation in our DFT code, with the learned potential PET-MAD choosing the steps, 4 runs (72 to 77 atoms): 77 to 284 s each on 16 vCPUs (AMD EPYC, Intel Xeon).", "r²SCAN+rVV10 single point in our DFT code, with a search for lower electronic states, 4 runs (72 to 77 atoms): 188 to 212 s each on 16 vCPUs (AMD EPYC 9755, Intel Xeon 6975P-C).", "rev-vdW-DF2 single point in our DFT code, with a search for lower electronic states, 2 runs (72 to 77 atoms): 84 to 87 s each on 16 vCPUs (AMD EPYC, Intel Xeon 6975P-C).", "RPBE single point in our DFT code, with a search for lower electronic states, 2 runs (72 to 77 atoms): 48 to 103 s each on 16 vCPUs (AMD EPYC).", "HSE06-D3(BJ) single point in our DFT code, with a search for lower electronic states, 2 runs (72 to 77 atoms): 21 to 35 s each on one H100.", "ωB97M-V single point in our DFT code, with a search for lower electronic states, 2 runs (72 to 77 atoms): 64 to 70 s each on one H100.", "r²SCAN+rVV10 relaxation of a molecule in our DFT code, with the learned potential PET-MAD choosing the steps (5 atoms): 15 s on 8 vCPUs (AMD EPYC).", "r²SCAN+rVV10 single point of a molecule in our DFT code, with a search for lower electronic states (5 atoms): 22 s on 8 vCPUs (AMD EPYC).", "rev-vdW-DF2 single point of a molecule in our DFT code, with a search for lower electronic states (5 atoms): 11 s on 8 vCPUs (AMD EPYC).", "RPBE single point of a molecule in our DFT code, with a search for lower electronic states (5 atoms): 6 s on 8 vCPUs (AMD EPYC).", "HSE06-D3(BJ) single point of a molecule in our DFT code, with a search for lower electronic states (5 atoms): 13 s on 8 vCPUs (AMD EPYC).", "ωB97M-V single point of a molecule in our DFT code, with a search for lower electronic states (5 atoms): 35 s on 8 vCPUs (AMD EPYC)."]}